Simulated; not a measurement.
{"material": "A free film of non-polar orthorhombic (Pbcn) HfO2 with (110) faces, 4 layers of cations thick, at its crystal's own lattice, bare", "series": ["A free film of HfO2, about 1.5 nm thick, at its crystal's own lattice, bare. What changes is the phase and its face.", "A free film of a compound in the phase non-polar orthorhombic (Pbcn) with (110) faces, 4 layers of cations thick, at its crystal's own lattice, bare. What changes is the compound.", "A free film of non-polar orthorhombic (Pbcn) HfO2 with (110) faces, at its crystal's own lattice, bare. What changes is the thickness.", "A free film of non-polar orthorhombic (Pbcn) HfO2 with (110) faces, 4 layers of cations thick, at its crystal's own lattice, with both faces ended alike. What changes is the ending."], "method": "Plane-wave PAW DFT in VASP 6.6.1, with static nuclei and a 600 eV cutoff, on a neutral periodic film of Hf16O32 with 14 Å of vacuum and a dipole correction. It was cut from the crystal's r²SCAN+rVV10 structure (indexed on a cell of 4.899, 5.708 and 5.204 Å at 90.0°, 90.0° and 90.0°), with a face of 5.204 × 7.523 Å at 90.0°. Energies are on a 2×1 k-mesh that is shifted off Γ. Levels are on a 2×2 one with Γ, which can miss a band's edge, and so are HSE06's energies, as differences from r²SCAN+rVV10's. One-shot HSE06 is HSE06's energy and levels on r²SCAN+rVV10's orbitals, without self-consistency. There is no vibrational energy, substrate or electrode. The learned potential PET-MAD, with an electrostatic term of ours, relaxed 369 arrangements of a face on 2 cuts of the crystal, with the inside held, and then 15 whole films. It also relaxed 5 starts made from the forms that like films take at another thickness or strain, in a smaller cell or in a like compound. With steps from PET-MAD, r²SCAN+rVV10 relaxed 2 structures, and this is the lowest that keeps the phase. The others ended +0.46 eV from it. No larger cell was searched, and no other phase unless this film or a like one fell into it. Every atom was free, with no symmetry. The other functionals' values are single points on that structure and on its crystal's. Quantum ESPRESSO's are from its version 7.5, on PseudoDojo's norm-conserving files at 90 Ry. By our own marks, a film keeps its phase if at most a twentieth of its middle layers' bonds break, as few are new, and as vectors they lie within 0.35 Å of the crystal's on average. A bond that moves by over 1.2 Å counts as broken.", "known_errors": ["r²SCAN+rVV10's bare surface energies, as means over Wulff shapes, against 17 measured on oxides, nearly all by calorimetry on powders: 28% off on average (our mark is 25%), and 7 are too large in size; the changes between them are 79% off (mark 50%), and 37 of 49 go the right way. This missed our marks. The measurements disagree too: monoclinic ZrO2 has 3.45 J/m² by its heat of solution (Radha et al., 2009), and 1.93 by that of adsorbing water (Drazin and Castro, 2015).", "r²SCAN+rVV10's shifts of the outer atoms, against 18 from diffraction on TiO2, Al2O3, MgO and ZnO: 64% off on average (our mark is 40%), and 12 are too large in size; 16 of 18 have the right sign. This missed our marks.", "The crystals' ionisation energies in HSE06, one-shot or self-consistent, against 9 from photoemission on oxides and GaN: 7% off on average (our mark is 10%), and 3 are too large in size; the changes between them are 71% off (mark 50%), and 24 of 27 go the right way. This missed our marks.", "A search with twice the effort, from another seed, found a lower form, by over 0.02 J/m², in 0 of 40 bare films that keep their phase. The largest gain was 0.00 J/m², or 0% of their mean surface energy.", "The records give the forms so found, but a film with no such start may have missed as much.", "In PBEsol, Quantum ESPRESSO's energies for each area differ from VASP's by 1.1% on average, in 82 of our bare films.", "On average over the 348 of our bare HfO2 films that had both, one-shot HSE06 differs from self-consistent HSE06 by 0.3% in the energy for each area, +0.05 eV (+0.6%) in the ionisation energy and +0.13 eV (+2.5%) in the gap.", "Another code, our DFT code, with its own PAW files, puts the polar, antipolar and tetragonal crystals' r²SCAN+rVV10 energies over the monoclinic's within 2.1 meV per cation of VASP's, and within 3.5%."], "thickness_at_the_crystal's_density_nm": 1.49, "r²SCAN+rVV10_phase": "Of the 60 bonds that its middle has as cut, it has broken 0, and it has made 0 new. As vectors they lie 0.08 Å from the crystal's. The coordination there is 5.9. So it keeps its phase.", "energies": {"about": "The film's energy over that of its crystal, for the area of its two faces, so it's their mean.", "surface_energy_J_per_m2": {"r²SCAN+rVV10": 1.821, "r²SCAN": 1.613, "PBEsol": 1.469, "LDA": 1.622, "one-shot HSE06": 1.476, "HSE06": 1.471, "PBEsol in Quantum ESPRESSO": 1.458, "spread_as_percent_of_the_main_value": 20}, "the_compound's_usual_phase": "monoclinic (P2₁/c)", "the_film's_energy_over_that_phase's_crystal_meV_per_cation": {"r²SCAN+rVV10": 676.7, "r²SCAN": 585.5, "PBEsol": 582.0, "LDA": 680.3, "one-shot HSE06": 516.2, "HSE06": 514.9}, "its_own_crystal's_part_of_that_meV_per_cation": {"r²SCAN+rVV10": 120.4, "r²SCAN": 92.7, "PBEsol": 133.1, "LDA": 184.9, "one-shot HSE06": 65.4, "HSE06": 65.5}}, "r²SCAN+rVV10_stress": {"about": "The film's stress beyond its crystal's, as the mean of its two faces. It's positive where a face would shrink, and x is along the cell's first axis.", "surface_stress_N_per_m": {"xx": -3.08, "yy": -0.53, "xy": -0.02}}, "levels_eV": {"the_top's_vacuum_over_the_bottom's": {"r²SCAN+rVV10": 0.0, "r²SCAN": 0.0, "PBEsol": 0.0, "LDA": 0.0, "HSE06": 0.0}, "about_the_edges": "Against the vacuum beside each face. The film's own edges are its last filled and first empty levels, wherever in the film they lie. The crystal's edges are those of the bulk, placed by the mean potential at the middle layers' cations, so they leave out surface states and confinement.", "the_film's_own_edges": {"r²SCAN+rVV10": {"top": {"ionisation_energy": 6.8, "electron_affinity": 1.93}, "bottom": {"ionisation_energy": 6.8, "electron_affinity": 1.93}, "gap": 4.87}, "one-shot HSE06": {"top": {"ionisation_energy": 7.54, "electron_affinity": 1.53}, "bottom": {"ionisation_energy": 7.54, "electron_affinity": 1.53}, "gap": 6.02}, "HSE06": {"top": {"ionisation_energy": 7.49, "electron_affinity": 1.64}, "bottom": {"ionisation_energy": 7.5, "electron_affinity": 1.64}, "gap": 5.86}}, "the_crystal's_edges": {"r²SCAN+rVV10": {"top": {"ionisation_energy": 7.07, "electron_affinity": 1.68}, "bottom": {"ionisation_energy": 7.07, "electron_affinity": 1.68}, "gap": 5.39}, "one-shot HSE06": {"top": {"ionisation_energy": 7.8, "electron_affinity": 1.21}, "bottom": {"ionisation_energy": 7.81, "electron_affinity": 1.21}, "gap": 6.59}, "HSE06": {"top": {"ionisation_energy": 7.76, "electron_affinity": 1.28}, "bottom": {"ionisation_energy": 7.76, "electron_affinity": 1.28}, "gap": 6.48}}}, "r²SCAN+rVV10_structure": {"about": "Coordinations are Hoppe's effective ones, with their weighted bond lengths. An anion's charge is Bader's, with its hydrogens'. A face's anions are those down to 1.2 Å under its outer layer of cations.", "space_group_within_0.05_A": "P2_1/c", "its_cut_leaves_two_like_faces": true, "the_crystal": {"coordination": 5.9, "bond_A": 2.081, "bader_charge_e": 2.67, "anions": ["8 O on 3 cations at 2.09 Å, -1.33 e"]}, "layers_of_cations_from_the_top": {"coordination": [5.3, 5.9, 5.9, 5.3], "bond_A": [2.054, 2.079, 2.079, 2.054], "bader_charge_e": [2.61, 2.67, 2.67, 2.61]}, "spacings_between_them_A": [3.697, 3.695, 3.697], "their_changes_from_the_crystal's_percent": [-0.6, -0.6, -0.6], "each_face's_anions_and_any_foreign_ones_inside": {"top": ["2 O on 2 cations at 1.99 Å, -1.25 e", "4 O on 3 cations at 2.08 Å, -1.34 e"], "bottom": ["2 O on 2 cations at 1.99 Å, -1.25 e", "4 O on 3 cations at 2.08 Å, -1.34 e"]}, "cell_A": [[5.204, 0.0, 0.0], [0.0, 7.523, 0.0], [0.0, 0.0, 27.5]], "fractional_positions": {"O": "0.5497 0.9254 0.7448; 0.9468 0.4265 0.7447; 0.0692 0.0388 0.7230; 0.4265 0.5388 0.7229; 0.5782 0.2322 0.6857; 0.9181 0.7322 0.6855; 0.4179 0.8431 0.6563; 0.0775 0.3428 0.6563; 0.9147 0.9962 0.6130; 0.5803 0.4958 0.6130; 0.4168 0.1191 0.5838; 0.0777 0.6191 0.5838; 0.5724 0.8069 0.5510; 0.9223 0.3069 0.5510; 0.0708 0.9286 0.5221; 0.4235 0.4289 0.5221; 0.5706 0.0767 0.4779; 0.9234 0.5770 0.4779; 0.0718 0.1987 0.4490; 0.4217 0.6986 0.4490; 0.5774 0.3864 0.4162; 0.9164 0.8864 0.4162; 0.4138 0.0098 0.3870; 0.0794 0.5093 0.3870; 0.9165 0.1629 0.3437; 0.5761 0.6625 0.3437; 0.0759 0.7733 0.3145; 0.4158 0.2734 0.3143; 0.5674 0.9668 0.2771; 0.9246 0.4668 0.2770; 0.0472 0.0790 0.2553; 0.4441 0.5803 0.2552", "Hf": "0.2649 0.7853 0.7203; 0.2307 0.2853 0.7203; 0.7439 0.9879 0.6830; 0.7516 0.4881 0.6829; 0.2390 0.8630 0.5896; 0.2558 0.3631 0.5896; 0.7472 0.0670 0.5448; 0.7473 0.5669 0.5447; 0.2469 0.9386 0.4553; 0.2469 0.4385 0.4552; 0.7383 0.1424 0.4104; 0.7552 0.6425 0.4104; 0.2423 0.0174 0.3171; 0.2500 0.5176 0.3170; 0.7632 0.2202 0.2797; 0.7290 0.7203 0.2797"}}, "run_times": ["a search of the faces with the learned potential PET-MAD, 3 runs (48 atoms): 159 to 554 s each on 16 vCPUs (AMD EPYC, Intel Xeon).", "relaxations with the learned potential PET-MAD, 2 runs (48 atoms): 24 to 46 s each on 8 vCPUs (AMD EPYC).", "a film's PBEsol single point in Quantum ESPRESSO (48 atoms): 545 s on 16 vCPUs (AMD EPYC).", "a crystal's PBEsol single point in Quantum ESPRESSO (12 atoms): 69 s on 8 vCPUs (Intel Xeon)."]}